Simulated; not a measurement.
{"formula": "SmAgAs2", "space_group": "P4/nmm", "property": "surface energy and work function", "of": {"face": "(0 0 1)", "terminations": ["2 As, with Sm at 2.39 Å beneath it as cut", "Sm, with As at 1.00 Å beneath it as cut"]}, "method": {"name": "r²SCAN on a slab", "program": "our DFT code", "known_error": "In our r²SCAN tests, work functions were 0.2 eV too low on average and up to 0.7 (37 faces of 16 crystals), and five elements' mean surface energies within 21% of measurement; compounds' are untested."}, "notes": ["The surface stress is rough: in our test on one face of a metal, it went from 0.8 to 1.9 N/m with the mesh and the thickness.", "The cut breaks 25.0 Sm–As (3.11 Å) bonds per nm², for the two new faces together.", "The slab's two sides differ, so its energy and stress are their means, and any pair of numbers is in the order of the terminations.", "The slab is bare and stoichiometric. A learned potential (PET-OMat) chose its cut and starting positions, from which r²SCAN relaxed it, with its middle held. A reconstruction may have been missed, and no other thickness was tried.", "The remaining notes are on the crystal's structure and ground state.", "A real form can lie above another if it is made at high pressure or temperature. DFT can also misrank two forms, as r²SCAN puts rutile above anatase, and hcp Co above bcc.", "Sm is calculated as trivalent, with its 4f electrons held in the core, so their moment and levels are left out. Its PAW file is pslibrary's, regenerated with an added f projector that was set by agreement with VASP."], "caution": "The crystal's structure or ground state is in some doubt; see the notes after the results.", "structure": {"origin_choice": 2, "cell": {"a": 4.001, "c": 10.571}, "sites": [["Sm", "2c", 0.25, 0.25, 0.2742], ["Ag", "2a", 0.75, 0.25, 0], ["As", "2b", 0.75, 0.25, 0.5], ["As", "2c", 0.25, 0.25, 0.8201]], "relaxed_in": "r²SCAN", "starting_structure": "a calculated one from the Materials Project", "slab": {"atoms": 8, "thickness_A": 10.6, "surface_cell": {"a": 4.0, "b": 4.0, "gamma": 90.0}}}, "values": {"mean_surface_energy_J_per_m2": 1.43, "work_function_eV": [5.86, 2.98], "mean_tensile_surface_stress_averaged_over_directions_N_per_m": -0.1, "outer_atoms_move_out_from_slab_middle_A": [{"As": -0.02}, {"Sm": -0.29}]}, "ground_state": {"method": "r²SCAN", "program": "our DFT code", "energy_above_hull_meV_per_atom": 14, "magnetic_order_without_4f_moments": "none"}, "notes_on_the_results": {"notes": ["Another cut of this face gives 1.08 J/m².", "The remaining notes are on the crystal's structure and ground state.", "Another structure of this formula, one from the Materials Project in space group Pnma, lies 9 meV per atom below the crystal."]}, "run_times": {"this_property": ["The learned potential PET-OMat, first guess at the structure, which DFT may not use (8 atoms): 8 s on 4 vCPUs (Intel Xeon).", "The learned potential PET-OMat, screening and relaxations of candidate slabs, 3 runs (at most 112 atoms): from 25 s (1 face) to 3.0 min (12 faces) on 16 vCPUs (AMD EPYC), summing to 3.9 min.", "Our DFT code, r²SCAN relaxation in a fixed cell, 3 runs (cell with vacuum): from 28 s (16 atoms, 45 k-points, 6 steps) to 92 s (24 atoms, 36 k-points, 6 steps) on 16 vCPUs, summing to 3.1 min.", "Our DFT code, r²SCAN relaxation in a fixed cell (8 atoms, 81 k-points, cell with vacuum, 4 steps): 30 s on 4 vCPUs (Intel Xeon).", "Our DFT code, r²SCAN single point, 4 runs: from 20 s (16 atoms, 686 k-points) to 77 s (40 atoms, 50 k-points, cell with vacuum) on 16 vCPUs, summing to 2.8 min.", "Our DFT code, r²SCAN single point, 4 runs (8 atoms): from 33 s (1,372 k-points) to 2.5 min (1,300 k-points) on 4 vCPUs (Intel Xeon), summing to 4.7 min.", "Together these used 3.0 vCPU-hours.", "These runs were for 4 cuts of its faces together."]}}